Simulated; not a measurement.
{"formula": "Bi2MnSbO8", "space_group": "Cmmm", "property": "orbital make-up of the electronic states", "method": {"name": "r²SCAN+U (U = 1.7 eV on Mn), with Löwdin's projections of the states", "program": "our DFT code", "known_error": "In our tests on eleven compounds of Cr to Ni, VASP's U, which acts on other orbitals than our DFT code's, gave the d states 1 to 9 points more of the valence edge, in one made the lowest empty state another band's, and moved the d states' centre up by up to 0.4 eV and the anion's p down by up to 0.6 in the five where those were compared, while another choice of orbitals often changes a share by 10 to 60% of itself."}, "notes": ["Our DFT code projects the states on free atoms' orbitals, made orthogonal by Löwdin's method, and our own script averages over energy, so counts and shares are approximate.", "A shell's centre is the mean energy of the middle 80% of its filled states, over all its element's atoms, and its marks are the means around their 10% and 90% points. Its count includes its share of the bonds, so a formally empty shell has one too.", "What a shell has below the lowest energy that is counted, as in the 2s bands of N, O and F, is left out, so its count can be short.", "Energies are from the Fermi level, and states are counted down to −12 eV, or −17 for Bi 6s and Sb 5s. A shell may have gaps between its marks, so its centre is a mean and needn't be a level. Weight in a distant band can pull a mark far out, and the centre too.", "The U lowers the filled states of the shell that it acts on and raises the empty ones, so these figures depend on its size.", "Densities of states are of both spins, and are converged to about 5%, except beside narrow peaks and in dips. Those at the Fermi level are averaged over about 0.1 eV, so beside a steep edge they take in its tail.", "The rest of the states lies in shells that aren't named, such as most elements' outer s, or in no orbital, as between the atoms. Most metals' empty p shells aren't projected on, so their neighbours' counts and shares take in part of that weight.", "These states are calculated without spin–orbit coupling, which would split Bi 6p and Sb 5p.", "The remaining notes are on the crystal's structure and ground state.", "r²SCAN+U can choose the wrong magnetic order, or give one to a crystal that really has none."], "caution": "The crystal's structure or ground state is in some doubt; see the notes after the results.", "values": {"filled_shells": {"Bi 6s": {"electrons_per_atom": 1.4, "centre_eV": -9.26, "lower_mark_eV": -11.2, "upper_mark_eV": -0.9}, "Bi 6p": {"electrons_per_atom": 1.1, "centre_eV": -5.44, "lower_mark_eV": -7.1, "upper_mark_eV": -3.4}, "Mn 3d": {"electrons_per_atom": 4.9, "centre_eV": -4.0, "lower_mark_eV": -5.8, "upper_mark_eV": -1.4}, "Sb 5s": {"electrons_per_atom": 0.7, "centre_eV": -9.21, "lower_mark_eV": -11.1, "upper_mark_eV": -6.3}, "Sb 5p": {"electrons_per_atom": 1.1, "centre_eV": -5.82, "lower_mark_eV": -7.5, "upper_mark_eV": -3.5}, "O 2p": {"electrons_per_atom": 5.0, "centre_eV": -3.79, "lower_mark_eV": -7.1, "upper_mark_eV": -1.9}}, "states_at_the_fermi_level_per_eV_per_atom": 0.19, "mean_states_per_eV_per_atom_in_ranges_from_the_fermi_level": {"−1.5 to 0 eV": 0.16, "−0.3 to 0 eV": 0.17, "0 to 0.3 eV": 0.19, "0 to 1.5 eV": 0.17}, "shares_at_the_fermi_level_percent": {"O 2p": 62, "Bi 6s": 26, "Mn 3d": 5, "Sb 5p": 2, "Bi 6p": 1, "the rest": 5}, "states_at_the_fermi_level_per_eV_per_atom_of_its_element": {"Bi 6s": 0.3, "Bi 6p": 0.01, "Mn 3d": 0.11, "Sb 5s": 0.01, "Sb 5p": 0.036, "O 2p": 0.18}}, "structure": {"cell": {"a": 6.778, "b": 6.911, "c": 6.72}, "sites": [["Bi", "4k", 0, 0, 0.2461], ["Mn", "2b", 0.5, 0, 0], ["Sb", "2c", 0.5, 0, 0.5], ["O", "4g", 0.2146, 0, 0], ["O", "4h", 0.2066, 0, 0.5], ["O", "8n", 0, 0.3182, 0.266]], "relaxed_in": "r²SCAN+U (U = 1.7 eV on Mn)", "starting_structure": "a calculated one from the Alexandria database"}, "ground_state": {"method": "r²SCAN+U", "program": "our DFT code", "energy_above_hull_meV_per_atom": 156, "magnetic_order": "antiferromagnetic", "kind_of_order_is_decided_in_this_method": false}, "notes_on_the_results": {"notes": ["Within 1.5 eV of the Fermi level the density of states, per eV and atom and averaged over about 0.1 eV, is highest (0.27) at +0.55 eV. It stays above half of that from −0.23 to +1.03 eV. Within 1.5 eV of the Fermi level it is lowest (0.000) at the upper end of that range.", "The remaining notes are on the crystal's structure and ground state.", "The electrons with a U may settle in several states, and this is the lowest that a search found in this cell.", "The crystal comes out as a metal with its U, which suits insulators: a U favours moments, and an order of charges or orbitals that would open a gap can be missed."]}, "run_times": {"this_property": ["Our DFT code, r²SCAN+U single point with density of states (24 atoms, 180 k-points, 10×10×10 k-mesh for the density of states, spin-polarised): 87 s on 16 vCPUs (AMD EPYC)."]}}